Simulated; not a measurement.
{"formula": "MgAgGa", "space_group": "P-6m2", "property": "orbital make-up of the electronic states", "method": {"name": "r²SCAN, with Löwdin's projections of the states", "program": "our DFT code", "known_error": "In our tests on 61 crystals, our DFT code and VASP agreed within 0.05 eV on a centre and 1 point on a share nine times in ten, but another choice of orbitals often changes a share by 10 to 60% of itself, and typically moves a centre by 0.1 eV, or by 0.3 for an early metal's d and 0.7 for a metal's p."}, "notes": ["Our DFT code projects the states on free atoms' orbitals, made orthogonal by Löwdin's method, and our own script averages over energy, so counts and shares are approximate.", "A shell's centre is the mean energy of the middle 80% of its filled states, over all its element's atoms, and its marks are the means around their 10% and 90% points. Its count includes its share of the bonds, so a formally empty shell has one too.", "Energies are from the Fermi level, and states are counted down to −12 eV, or −17 for Ga 4s and Ga 4p. A shell may have gaps between its marks, so its centre is a mean and needn't be a level. Weight in a distant band can pull a mark far out, and the centre too.", "Densities of states are of both spins, and are converged to about 5%, except beside narrow peaks and in dips. Those at the Fermi level are averaged over about 0.1 eV, so beside a steep edge they take in its tail.", "The rest of the states lies in shells that aren't named, such as most elements' outer s, or in no orbital, as between the atoms. Most metals' empty p shells aren't projected on, so their neighbours' counts and shares take in part of that weight."], "values": {"filled_shells": {"Ag 4d": {"electrons_per_atom": 9.8, "centre_eV": -5.65, "lower_mark_eV": -6.3, "upper_mark_eV": -4.6}, "Ga 4s": {"electrons_per_atom": 1.5, "centre_eV": -6.54, "lower_mark_eV": -9.1, "upper_mark_eV": -1.9}, "Ga 4p": {"electrons_per_atom": 3.0, "centre_eV": -3.12, "lower_mark_eV": -6.8, "upper_mark_eV": -0.6}}, "states_at_the_fermi_level_per_eV_per_atom": 0.28, "mean_states_per_eV_per_atom_in_ranges_from_the_fermi_level": {"−1.5 to 0 eV": 0.29, "−0.3 to 0 eV": 0.24, "0 to 0.3 eV": 0.28, "0 to 1.5 eV": 0.32}, "shares_at_the_fermi_level_percent": {"Ga 4p": 60, "Ga 4s": 8, "Ag 4d": 6, "the rest": 26}, "states_at_the_fermi_level_per_eV_per_atom_of_its_element": {"Ag 4d": 0.052, "Ga 4s": 0.067, "Ga 4p": 0.5}}, "structure": {"cell": {"a": 4.504, "c": 3.079}, "sites": [["Mg", "1a", 0, 0, 0], ["Ag", "1d", "1/3", "2/3", 0.5], ["Ga", "1f", "2/3", "1/3", 0.5]], "relaxed_in": "r²SCAN", "starting_structure": "a calculated one from the Alexandria database"}, "ground_state": {"method": "r²SCAN", "program": "our DFT code", "energy_above_hull_meV_per_atom": 18, "magnetic_order": "none"}, "notes_on_the_results": {"notes": ["Within 1.5 eV of the Fermi level the density of states, per eV and atom and averaged over about 0.1 eV, is highest (0.39) at +1.25 eV. Within 1.5 eV of the Fermi level it is lowest (0.24) at −0.20 eV.", "The remaining notes are on the crystal's structure and ground state.", "The crystal lies 18 meV per atom above another structure of this formula, one built by analogy with a form of MgAuGa, in space group P-62m."]}, "run_times": {"this_property": ["Our DFT code, r²SCAN single point with density of states (3 atoms, 972 k-points, 6,069-point k-mesh for the density of states): 38 s on 4 vCPUs (Intel Xeon)."]}}